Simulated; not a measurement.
{"series": "Core levels of the products of the adsorption of SiH2(NHtBu)2 on the metals, nitrides and oxides that meet in selective deposition", "what_changes": "the surface", "about": "These values are gathered from the members' own records, and the series may have further members that aren't given here. A pair of members is compared in the methods that have both. The methods disagree on it if two put it in opposite orders, each by more than any stated margin, and it's otherwise too close to tell if one is within that margin. Signs are counted likewise. A percentage is null where the mean size is within the margin. Agreement between methods doesn't show that they're right.", "quantities": [{"quantity": "Si 2p3/2 binding energy from the Fermi level, in eV", "methods_and_checks": ["Plane-wave PAW DFT in VASP 6.6.1, as the difference of total energies with and without a core hole, corrected on a surface for the hole's periodic images. Each functional takes the same structure, which r²SCAN+rVV10 in our DFT code relaxed, mostly from a learned potential's proposal. Each element's binding energies are tied to one measured line, so the functionals' agreement on their size shows little, and it's their changes between members that test them. The runs have a frozen core, and on our test molecules r²SCAN's 2p shifts of Al, Si, P and S were on average 6 to 7% larger than all-electron PySCF's, by up to 0.6 eV, and some metals' were off by as large a share or more. A small shift whose initial- and final-state parts nearly cancel can be off by a larger one. A member with unlike atoms of an element gives the sort that its note names. Unless the quantity names an element, that atom can be of another element from one member to the next, as the one that binds comes first. Outside metals each face has its own zero, its vacuum level, so a change of binding energy between faces includes that of their potentials, and spectra wouldn't show it as it stands. Members can differ in their site and coverage, and their own records have the known errors."], "members": [{"member": "bare Ru(0001)", "note": "2p3/2 of Si in C8H21N2Si, bonded to 2 N and H, and to 2 Ru of the surface; its sort is unchecked against measurements", "r²SCAN": 100.18, "RPBE": 100.19, "PBEsol": 100.2}, {"member": "Ru(0001), with a quarter layer of O in hcp hollows (2×2)", "note": "2p3/2 of Si in C8H20N2Si, bonded to 2 N, and to O and Ru of the surface; its sort is unchecked against measurements", "r²SCAN": 100.54, "RPBE": 100.53, "PBEsol": 100.51}, {"member": "bare Mo(110)", "note": "2p3/2 of Si in C8H21N2Si, bonded to H and 2 N, and to 4 Mo of the surface; its sort is unchecked against measurements", "r²SCAN": 100.2, "RPBE": 100.21, "PBEsol": 100.24}, {"member": "Mo(110), with half a layer of O in threefold hollows (2×1)", "note": "2p3/2 of Si in C8H21N2Si, bonded to H and 2 N, and to O of the surface; its sort is unchecked against measurements", "r²SCAN": 101.75, "RPBE": 101.73, "PBEsol": 101.64}], "agreement": {"margin": 0.1, "all methods": {"on_each_member's_sign": {"agree": 4, "disagree": 0}, "on_each_pair's_order": {"agree": 5, "disagree": 0, "too_close_to_tell": 1}}, "RPBE against r²SCAN": {"on_each_member's_sign": {"agree": 4, "disagree": 0}, "on_each_pair's_order": {"agree": 5, "disagree": 0, "too_close_to_tell": 1}, "mean_difference": -0.0025, "mean_absolute_difference_as_percent_of_the_mean_size": 0.0, "mean_absolute_difference_in_changes_between_members_as_percent_of_their_mean_size": 2.2}, "PBEsol against r²SCAN": {"on_each_member's_sign": {"agree": 4, "disagree": 0}, "on_each_pair's_order": {"agree": 5, "disagree": 0, "too_close_to_tell": 1}, "mean_difference": -0.02, "mean_absolute_difference_as_percent_of_the_mean_size": 0.0, "mean_absolute_difference_in_changes_between_members_as_percent_of_their_mean_size": 9.9}}}, {"quantity": "shift from free SiH2(NHtBu)2's Si bonded to 2 H and 2 N, in eV", "methods_and_checks": ["Plane-wave PAW DFT in VASP 6.6.1, as the difference of total energies with and without a core hole, corrected on a surface for the hole's periodic images. Each functional takes the same structure, which r²SCAN+rVV10 in our DFT code relaxed, mostly from a learned potential's proposal. Each element's binding energies are tied to one measured line, so the functionals' agreement on their size shows little, and it's their changes between members that test them. The runs have a frozen core, and on our test molecules r²SCAN's 2p shifts of Al, Si, P and S were on average 6 to 7% larger than all-electron PySCF's, by up to 0.6 eV, and some metals' were off by as large a share or more. A small shift whose initial- and final-state parts nearly cancel can be off by a larger one. A member with unlike atoms of an element gives the sort that its note names. Unless the quantity names an element, that atom can be of another element from one member to the next, as the one that binds comes first. Outside metals each face has its own zero, its vacuum level, so a change of binding energy between faces includes that of their potentials, and spectra wouldn't show it as it stands. Members can differ in their site and coverage, and their own records have the known errors."], "members": [{"member": "bare Ru(0001)", "note": "2p3/2 of Si in C8H21N2Si, bonded to 2 N and H, and to 2 Ru of the surface; counted from free SiH2(NHtBu)2's Si bonded to 2 H and 2 N; its sort is unchecked against measurements", "r²SCAN": -1.05, "RPBE": -1.11, "PBEsol": -0.84}, {"member": "Ru(0001), with a quarter layer of O in hcp hollows (2×2)", "note": "2p3/2 of Si in C8H20N2Si, bonded to 2 N, and to O and Ru of the surface; counted from free SiH2(NHtBu)2's Si bonded to 2 H and 2 N; its sort is unchecked against measurements", "r²SCAN": -0.52, "RPBE": -0.61, "PBEsol": -0.4}, {"member": "bare Mo(110)", "note": "2p3/2 of Si in C8H21N2Si, bonded to H and 2 N, and to 4 Mo of the surface; counted from free SiH2(NHtBu)2's Si bonded to 2 H and 2 N; its sort is unchecked against measurements", "r²SCAN": -1.44, "RPBE": -1.51, "PBEsol": -1.23}, {"member": "Mo(110), with half a layer of O in threefold hollows (2×1)", "note": "2p3/2 of Si in C8H21N2Si, bonded to H and 2 N, and to O of the surface; counted from free SiH2(NHtBu)2's Si bonded to 2 H and 2 N; its sort is unchecked against measurements", "r²SCAN": 0.57, "RPBE": 0.46, "PBEsol": 0.58}], "agreement": {"margin": 0.1, "all methods": {"on_each_member's_sign": {"agree": 4, "disagree": 0}, "on_each_pair's_order": {"agree": 6, "disagree": 0}}, "RPBE against r²SCAN": {"on_each_member's_sign": {"agree": 4, "disagree": 0}, "on_each_pair's_order": {"agree": 6, "disagree": 0}, "mean_difference": -0.0825, "mean_absolute_difference_as_percent_of_the_mean_size": 9.2, "mean_absolute_difference_in_changes_between_members_as_percent_of_their_mean_size": 2.6}, "PBEsol against r²SCAN": {"on_each_member's_sign": {"agree": 4, "disagree": 0}, "on_each_pair's_order": {"agree": 6, "disagree": 0}, "mean_difference": 0.138, "mean_absolute_difference_as_percent_of_the_mean_size": 15.4, "mean_absolute_difference_in_changes_between_members_as_percent_of_their_mean_size": 10.5}}}, {"quantity": "N 1s binding energy from the Fermi level, in eV", "methods_and_checks": ["Plane-wave PAW DFT in VASP 6.6.1, as the difference of total energies with and without a core hole, corrected on a surface for the hole's periodic images. Each functional takes the same structure, which r²SCAN+rVV10 in our DFT code relaxed, mostly from a learned potential's proposal. Each element's binding energies are tied to one measured line, so the functionals' agreement on their size shows little, and it's their changes between members that test them. The runs have a frozen core, and on our test molecules r²SCAN's 2p shifts of Al, Si, P and S were on average 6 to 7% larger than all-electron PySCF's, by up to 0.6 eV, and some metals' were off by as large a share or more. A small shift whose initial- and final-state parts nearly cancel can be off by a larger one. A member with unlike atoms of an element gives the sort that its note names. Unless the quantity names an element, that atom can be of another element from one member to the next, as the one that binds comes first. Outside metals each face has its own zero, its vacuum level, so a change of binding energy between faces includes that of their potentials, and spectra wouldn't show it as it stands. Members can differ in their site and coverage, and their own records have the known errors."], "members": [{"member": "bare Ru(0001)", "note": "1s of N in C8H21N2Si, bonded to H, C and Si, and to Ru of the surface; its sort is unchecked against measurements", "r²SCAN": 398.48, "RPBE": 398.51, "PBEsol": 398.58}, {"member": "Ru(0001), with a quarter layer of O in hcp hollows (2×2)", "note": "1s of N in C8H20N2Si, bonded to H, C and Si, and to Ru of the surface; its sort is unchecked against measurements", "r²SCAN": 398.28, "RPBE": 398.34, "PBEsol": 398.41}, {"member": "bare Mo(110)", "note": "1s of N in C8H21N2Si, bonded to H, C and Si, and to Mo of the surface; its sort is unchecked against measurements", "r²SCAN": 398.6, "RPBE": 398.61, "PBEsol": 398.7}, {"member": "Mo(110), with half a layer of O in threefold hollows (2×1)", "note": "1s of N in C8H21N2Si, bonded to H, C and Si; the mean of 1 at 398.50 and 1 at 398.54 in r²SCAN; its sort is unchecked against measurements", "r²SCAN": 398.52, "RPBE": 398.57, "PBEsol": 398.61}], "agreement": {"margin": 0.1, "all methods": {"on_each_member's_sign": {"agree": 4, "disagree": 0}, "on_each_pair's_order": {"agree": 3, "disagree": 0, "too_close_to_tell": 3}}, "RPBE against r²SCAN": {"on_each_member's_sign": {"agree": 4, "disagree": 0}, "on_each_pair's_order": {"agree": 3, "disagree": 0, "too_close_to_tell": 3}, "mean_difference": 0.0375, "mean_absolute_difference_as_percent_of_the_mean_size": 0.0, "mean_absolute_difference_in_changes_between_members_as_percent_of_their_mean_size": 17.0}, "PBEsol against r²SCAN": {"on_each_member's_sign": {"agree": 4, "disagree": 0}, "on_each_pair's_order": {"agree": 4, "disagree": 0, "too_close_to_tell": 2}, "mean_difference": 0.105, "mean_absolute_difference_as_percent_of_the_mean_size": 0.0, "mean_absolute_difference_in_changes_between_members_as_percent_of_their_mean_size": 12.0}}}, {"quantity": "shift from free SiH2(NHtBu)2's N bonded to H, C and Si, in eV", "methods_and_checks": ["Plane-wave PAW DFT in VASP 6.6.1, as the difference of total energies with and without a core hole, corrected on a surface for the hole's periodic images. Each functional takes the same structure, which r²SCAN+rVV10 in our DFT code relaxed, mostly from a learned potential's proposal. Each element's binding energies are tied to one measured line, so the functionals' agreement on their size shows little, and it's their changes between members that test them. The runs have a frozen core, and on our test molecules r²SCAN's 2p shifts of Al, Si, P and S were on average 6 to 7% larger than all-electron PySCF's, by up to 0.6 eV, and some metals' were off by as large a share or more. A small shift whose initial- and final-state parts nearly cancel can be off by a larger one. A member with unlike atoms of an element gives the sort that its note names. Unless the quantity names an element, that atom can be of another element from one member to the next, as the one that binds comes first. Outside metals each face has its own zero, its vacuum level, so a change of binding energy between faces includes that of their potentials, and spectra wouldn't show it as it stands. Members can differ in their site and coverage, and their own records have the known errors."], "members": [{"member": "bare Ru(0001)", "note": "1s of N in C8H21N2Si, bonded to H, C and Si, and to Ru of the surface; counted from free SiH2(NHtBu)2's N bonded to H, C and Si; its sort is unchecked against measurements", "r²SCAN": -0.03, "RPBE": -0.11, "PBEsol": 0.09}, {"member": "Ru(0001), with a quarter layer of O in hcp hollows (2×2)", "note": "1s of N in C8H20N2Si, bonded to H, C and Si, and to Ru of the surface; counted from free SiH2(NHtBu)2's N bonded to H, C and Si; its sort is unchecked against measurements", "r²SCAN": -0.06, "RPBE": -0.13, "PBEsol": 0.05}, {"member": "bare Mo(110)", "note": "1s of N in C8H21N2Si, bonded to H, C and Si, and to Mo of the surface; counted from free SiH2(NHtBu)2's N bonded to H, C and Si; its sort is unchecked against measurements", "r²SCAN": -0.32, "RPBE": -0.43, "PBEsol": -0.23}, {"member": "Mo(110), with half a layer of O in threefold hollows (2×1)", "note": "1s of N in C8H21N2Si, bonded to H, C and Si; the mean of 1 at 0.03 and 1 at 0.08 in r²SCAN; counted from free SiH2(NHtBu)2's N bonded to H, C and Si; its sort is unchecked against measurements", "r²SCAN": 0.06, "RPBE": -0.01, "PBEsol": 0.1}], "agreement": {"margin": 0.1, "all methods": {"on_each_member's_sign": {"agree": 1, "disagree": 0, "too_close_to_tell": 3}, "on_each_pair's_order": {"agree": 3, "disagree": 0, "too_close_to_tell": 3}}, "RPBE against r²SCAN": {"on_each_member's_sign": {"agree": 1, "disagree": 0, "too_close_to_tell": 3}, "on_each_pair's_order": {"agree": 4, "disagree": 0, "too_close_to_tell": 2}, "mean_difference": -0.0825, "mean_absolute_difference_as_percent_of_the_mean_size": 70.2, "mean_absolute_difference_in_changes_between_members_as_percent_of_their_mean_size": 11.1}, "PBEsol against r²SCAN": {"on_each_member's_sign": {"agree": 1, "disagree": 0, "too_close_to_tell": 3}, "on_each_pair's_order": {"agree": 3, "disagree": 0, "too_close_to_tell": 3}, "mean_difference": 0.09, "mean_absolute_difference_as_percent_of_the_mean_size": 76.6, "mean_absolute_difference_in_changes_between_members_as_percent_of_their_mean_size": 22.2}}}, {"quantity": "C 1s binding energy from the Fermi level, in eV", "methods_and_checks": ["Plane-wave PAW DFT in VASP 6.6.1, as the difference of total energies with and without a core hole, corrected on a surface for the hole's periodic images. Each functional takes the same structure, which r²SCAN+rVV10 in our DFT code relaxed, mostly from a learned potential's proposal. Each element's binding energies are tied to one measured line, so the functionals' agreement on their size shows little, and it's their changes between members that test them. The runs have a frozen core, and on our test molecules r²SCAN's 2p shifts of Al, Si, P and S were on average 6 to 7% larger than all-electron PySCF's, by up to 0.6 eV, and some metals' were off by as large a share or more. A small shift whose initial- and final-state parts nearly cancel can be off by a larger one. A member with unlike atoms of an element gives the sort that its note names. Unless the quantity names an element, that atom can be of another element from one member to the next, as the one that binds comes first. Outside metals each face has its own zero, its vacuum level, so a change of binding energy between faces includes that of their potentials, and spectra wouldn't show it as it stands. Members can differ in their site and coverage, and their own records have the known errors."], "members": [{"member": "bare Ru(0001)", "note": "1s of C in C8H21N2Si, bonded to N and 3 C; the mean of 1 at 286.01 and 1 at 286.05 in r²SCAN; its own record has a doubt; its sort is unchecked against measurements", "r²SCAN": 286.03, "RPBE": 286.03, "PBEsol": 286.05}, {"member": "Ru(0001), with a quarter layer of O in hcp hollows (2×2)", "note": "1s of C in C8H20N2Si, bonded to N and 3 C; the mean of 1 at 285.77 and 1 at 285.91 in r²SCAN; its sort is unchecked against measurements", "r²SCAN": 285.84, "RPBE": 285.88, "PBEsol": 285.91}, {"member": "bare Mo(110)", "note": "1s of C in C8H21N2Si, bonded to N and 3 C; its sort is unchecked against measurements", "r²SCAN": 286.33, "RPBE": 286.31, "PBEsol": 286.36}, {"member": "Mo(110), with half a layer of O in threefold hollows (2×1)", "note": "1s of C in C8H21N2Si, bonded to N and 3 C; its sort is unchecked against measurements", "r²SCAN": 286.33, "RPBE": 286.4, "PBEsol": 286.4}], "agreement": {"margin": 0.1, "all methods": {"on_each_member's_sign": {"agree": 4, "disagree": 0}, "on_each_pair's_order": {"agree": 5, "disagree": 0, "too_close_to_tell": 1}}, "RPBE against r²SCAN": {"on_each_member's_sign": {"agree": 4, "disagree": 0}, "on_each_pair's_order": {"agree": 5, "disagree": 0, "too_close_to_tell": 1}, "mean_difference": 0.0225, "mean_absolute_difference_as_percent_of_the_mean_size": 0.0, "mean_absolute_difference_in_changes_between_members_as_percent_of_their_mean_size": 17.5}, "PBEsol against r²SCAN": {"on_each_member's_sign": {"agree": 4, "disagree": 0}, "on_each_pair's_order": {"agree": 5, "disagree": 0, "too_close_to_tell": 1}, "mean_difference": 0.0475, "mean_absolute_difference_as_percent_of_the_mean_size": 0.0, "mean_absolute_difference_in_changes_between_members_as_percent_of_their_mean_size": 10.7}}}, {"quantity": "shift from free SiH2(NHtBu)2's C bonded to N and 3 C, in eV", "methods_and_checks": ["Plane-wave PAW DFT in VASP 6.6.1, as the difference of total energies with and without a core hole, corrected on a surface for the hole's periodic images. Each functional takes the same structure, which r²SCAN+rVV10 in our DFT code relaxed, mostly from a learned potential's proposal. Each element's binding energies are tied to one measured line, so the functionals' agreement on their size shows little, and it's their changes between members that test them. The runs have a frozen core, and on our test molecules r²SCAN's 2p shifts of Al, Si, P and S were on average 6 to 7% larger than all-electron PySCF's, by up to 0.6 eV, and some metals' were off by as large a share or more. A small shift whose initial- and final-state parts nearly cancel can be off by a larger one. A member with unlike atoms of an element gives the sort that its note names. Unless the quantity names an element, that atom can be of another element from one member to the next, as the one that binds comes first. Outside metals each face has its own zero, its vacuum level, so a change of binding energy between faces includes that of their potentials, and spectra wouldn't show it as it stands. Members can differ in their site and coverage, and their own records have the known errors."], "members": [{"member": "bare Ru(0001)", "note": "1s of C in C8H21N2Si, bonded to N and 3 C; the mean of 1 at -0.35 and 1 at -0.31 in r²SCAN; counted from free SiH2(NHtBu)2's C bonded to N and 3 C; its own record has a doubt; its sort is unchecked against measurements", "r²SCAN": -0.33, "RPBE": -0.44, "PBEsol": -0.29}, {"member": "Ru(0001), with a quarter layer of O in hcp hollows (2×2)", "note": "1s of C in C8H20N2Si, bonded to N and 3 C; the mean of 1 at -0.42 and 1 at -0.29 in r²SCAN; counted from free SiH2(NHtBu)2's C bonded to N and 3 C; its sort is unchecked against measurements", "r²SCAN": -0.35, "RPBE": -0.43, "PBEsol": -0.3}, {"member": "bare Mo(110)", "note": "1s of C in C8H21N2Si, bonded to N and 3 C; counted from free SiH2(NHtBu)2's C bonded to N and 3 C; its sort is unchecked against measurements", "r²SCAN": -0.44, "RPBE": -0.57, "PBEsol": -0.41}, {"member": "Mo(110), with half a layer of O in threefold hollows (2×1)", "note": "1s of C in C8H21N2Si, bonded to N and 3 C; counted from free SiH2(NHtBu)2's C bonded to N and 3 C; its sort is unchecked against measurements", "r²SCAN": 0.02, "RPBE": -0.03, "PBEsol": 0.04}], "agreement": {"margin": 0.1, "all methods": {"on_each_member's_sign": {"agree": 3, "disagree": 0, "too_close_to_tell": 1}, "on_each_pair's_order": {"agree": 4, "disagree": 0, "too_close_to_tell": 2}}, "RPBE against r²SCAN": {"on_each_member's_sign": {"agree": 3, "disagree": 0, "too_close_to_tell": 1}, "on_each_pair's_order": {"agree": 4, "disagree": 0, "too_close_to_tell": 2}, "mean_difference": -0.0925, "mean_absolute_difference_as_percent_of_the_mean_size": 32.5, "mean_absolute_difference_in_changes_between_members_as_percent_of_their_mean_size": 19.3}, "PBEsol against r²SCAN": {"on_each_member's_sign": {"agree": 3, "disagree": 0, "too_close_to_tell": 1}, "on_each_pair's_order": {"agree": 4, "disagree": 0, "too_close_to_tell": 2}, "mean_difference": 0.035, "mean_absolute_difference_as_percent_of_the_mean_size": 12.3, "mean_absolute_difference_in_changes_between_members_as_percent_of_their_mean_size": 7.1}}}, {"quantity": "shift from free SiH2(NHtBu)2's C bonded to 3 H and C, in eV", "methods_and_checks": ["Plane-wave PAW DFT in VASP 6.6.1, as the difference of total energies with and without a core hole, corrected on a surface for the hole's periodic images. Each functional takes the same structure, which r²SCAN+rVV10 in our DFT code relaxed, mostly from a learned potential's proposal. Each element's binding energies are tied to one measured line, so the functionals' agreement on their size shows little, and it's their changes between members that test them. The runs have a frozen core, and on our test molecules r²SCAN's 2p shifts of Al, Si, P and S were on average 6 to 7% larger than all-electron PySCF's, by up to 0.6 eV, and some metals' were off by as large a share or more. A small shift whose initial- and final-state parts nearly cancel can be off by a larger one. A member with unlike atoms of an element gives the sort that its note names. Unless the quantity names an element, that atom can be of another element from one member to the next, as the one that binds comes first. Outside metals each face has its own zero, its vacuum level, so a change of binding energy between faces includes that of their potentials, and spectra wouldn't show it as it stands. Members can differ in their site and coverage, and their own records have the known errors."], "members": [{"member": "bare Ru(0001)", "note": "1s of C in C8H21N2Si, bonded to 3 H and C; the mean of 3 at -0.43 and 3 at -0.67 in r²SCAN; counted from free SiH2(NHtBu)2's C bonded to 3 H and C; its own record has a doubt; its sort is unchecked against measurements", "r²SCAN": -0.55, "RPBE": -0.66, "PBEsol": -0.51}, {"member": "Ru(0001), with a quarter layer of O in hcp hollows (2×2)", "note": "1s of C in C8H20N2Si, bonded to 3 H and C; the mean of 5 at -0.45 and 1 at -0.63 in r²SCAN; counted from free SiH2(NHtBu)2's C bonded to 3 H and C; its sort is unchecked against measurements", "r²SCAN": -0.48, "RPBE": -0.55, "PBEsol": -0.42}, {"member": "bare Mo(110)", "note": "1s of C in C8H21N2Si, bonded to 3 H and C; counted from free SiH2(NHtBu)2's C bonded to 3 H and C; its sort is unchecked against measurements", "r²SCAN": -0.88, "RPBE": -1.01, "PBEsol": -0.85}, {"member": "Mo(110), with half a layer of O in threefold hollows (2×1)", "note": "1s of C in C8H21N2Si, bonded to 3 H and C; counted from free SiH2(NHtBu)2's C bonded to 3 H and C; its sort is unchecked against measurements", "r²SCAN": -0.45, "RPBE": -0.51, "PBEsol": -0.42}], "agreement": {"margin": 0.1, "all methods": {"on_each_member's_sign": {"agree": 4, "disagree": 0}, "on_each_pair's_order": {"agree": 3, "disagree": 0, "too_close_to_tell": 3}}, "RPBE against r²SCAN": {"on_each_member's_sign": {"agree": 4, "disagree": 0}, "on_each_pair's_order": {"agree": 3, "disagree": 0, "too_close_to_tell": 3}, "mean_difference": -0.0925, "mean_absolute_difference_as_percent_of_the_mean_size": 15.7, "mean_absolute_difference_in_changes_between_members_as_percent_of_their_mean_size": 18.4}, "PBEsol against r²SCAN": {"on_each_member's_sign": {"agree": 4, "disagree": 0}, "on_each_pair's_order": {"agree": 3, "disagree": 0, "too_close_to_tell": 3}, "mean_difference": 0.04, "mean_absolute_difference_as_percent_of_the_mean_size": 6.8, "mean_absolute_difference_in_changes_between_members_as_percent_of_their_mean_size": 7.4}}}, {"quantity": "shift from the substrate's own line, of a surface atom that the species has changed, in eV", "methods_and_checks": ["Plane-wave PAW DFT in VASP 6.6.1, as the difference of total energies with and without a core hole, corrected on a surface for the hole's periodic images. Each functional takes the same structure, which r²SCAN+rVV10 in our DFT code relaxed, mostly from a learned potential's proposal. Each element's binding energies are tied to one measured line, so the functionals' agreement on their size shows little, and it's their changes between members that test them. The runs have a frozen core, and on our test molecules r²SCAN's 2p shifts of Al, Si, P and S were on average 6 to 7% larger than all-electron PySCF's, by up to 0.6 eV, and some metals' were off by as large a share or more. A small shift whose initial- and final-state parts nearly cancel can be off by a larger one. A member with unlike atoms of an element gives the sort that its note names. Unless the quantity names an element, that atom can be of another element from one member to the next, as the one that binds comes first. Outside metals each face has its own zero, its vacuum level, so a change of binding energy between faces includes that of their potentials, and spectra wouldn't show it as it stands. Members can differ in their site and coverage, and their own records have the known errors."], "members": [{"member": "bare Ru(0001)", "note": "3d5/2 of surface Ru bonded to 9 Ru, and to N of the species; its sort is unchecked against measurements", "r²SCAN": -0.19, "RPBE": -0.18, "PBEsol": -0.16}, {"member": "Ru(0001), with a quarter layer of O in hcp hollows (2×2)", "note": "3d5/2 of surface Ru bonded to 9 Ru, and to N of the species; its sort is unchecked against measurements", "r²SCAN": -0.09, "RPBE": -0.09, "PBEsol": -0.08}, {"member": "bare Mo(110)", "note": "3d5/2 of surface Mo bonded to H and 10 Mo, and to Si of the species; its sort is unchecked against measurements", "r²SCAN": -0.38, "RPBE": -0.37, "PBEsol": -0.38}, {"member": "Mo(110), with half a layer of O in threefold hollows (2×1)", "note": "3d5/2 of surface Mo bonded to O, H and 10 Mo; its sort is unchecked against measurements", "r²SCAN": 0.1, "RPBE": 0.06, "PBEsol": 0.05}], "agreement": {"margin": 0.1, "all methods": {"on_each_member's_sign": {"agree": 2, "disagree": 0, "too_close_to_tell": 2}, "on_each_pair's_order": {"agree": 5, "disagree": 0, "too_close_to_tell": 1}}, "RPBE against r²SCAN": {"on_each_member's_sign": {"agree": 2, "disagree": 0, "too_close_to_tell": 2}, "on_each_pair's_order": {"agree": 5, "disagree": 0, "too_close_to_tell": 1}, "mean_difference": -0.005, "mean_absolute_difference_as_percent_of_the_mean_size": 7.9, "mean_absolute_difference_in_changes_between_members_as_percent_of_their_mean_size": 10.4}, "PBEsol against r²SCAN": {"on_each_member's_sign": {"agree": 2, "disagree": 0, "too_close_to_tell": 2}, "on_each_pair's_order": {"agree": 5, "disagree": 0, "too_close_to_tell": 1}, "mean_difference": -0.0025, "mean_absolute_difference_as_percent_of_the_mean_size": 11.8, "mean_absolute_difference_in_changes_between_members_as_percent_of_their_mean_size": 16.2}}}]}